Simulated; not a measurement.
{"formula": "Ca2YAg2Al7", "space_group": "R-3m", "property": "plasma frequency and Fermi velocity", "method": {"name": "r²SCAN", "program": "The DFT code and BoltzTraP2 26.3.1", "known_error": "In our tests on 28 metals, its plasma frequencies missed the measured ones by 13% in the median and were mostly too high, most of all in the magnets Fe and FeSn, at 1.7 and 2.6 times the measured."}, "notes": ["BoltzTraP2 interpolated the bands from 98 irreducible k-points. The sums over the Fermi surface are at 300 K, without spin–orbit coupling. The plasma frequency is Drude's, unscreened. All electrons are taken to have one mean free path λ, which isn't calculated. Correlations that make electrons heavier are left out."], "values": {"plasma_frequency_eV": 4.27, "rms_fermi_velocity_1e5_m_per_s": 6.16, "resistivity_times_mean_free_path_1e-16_ohm_m2": 18.0, "lowest_plasma_frequency_eV": 3.23, "highest_plasma_frequency_eV": 4.7, "resistivity_times_mean_free_path_along_best_axis_1e-16_ohm_m2": 14.9, "resistivity_times_mean_free_path_along_worst_axis_1e-16_ohm_m2": 30.5}, "structure": {"cell": {"a": 5.566, "c": 26.633}, "sites": [["Ca", "6c", 0, 0, 0.1429], ["Y", "3a", 0, 0, 0], ["Ag", "6c", 0, 0, 0.3355], ["Al", "3b", 0, 0, 0.5], ["Al", "18h", 0.1639, 0.8361, 0.2516]], "relaxed_in": "r²SCAN", "starting_structure": "a calculated one from the Open Quantum Materials Database"}, "ground_state": {"method": "r²SCAN", "program": "dft", "energy_above_hull_meV_per_atom": 38, "magnetic_order": "none"}, "notes_on_the_results": {"notes": ["The plasma frequency is 4.70 eV in the ab plane and 3.23 along c, with a root mean square of 4.27. On their own k-mesh, these sums have 0.37 states per eV and atom at the Fermi level.", "The resistivity times λ is 14.9 × 10⁻¹⁶ Ω m² in the ab plane and 30.5 along c, with a harmonic mean of 18.0."]}, "run_times": {"this_property": ["r²SCAN single point with band energies (12 atoms, 196 k-points, bands at 42 k-points): 15 s on 4 vCPUs (AMD EPYC).", "r²SCAN single point with band energies, 2 runs (12 atoms, 196 k-points): 8 s (bands at 98 k-points) and 19 s (bands at 320 k-points) on 16 vCPUs (AMD EPYC).", "BoltzTraP2, band interpolation and Boltzmann transport, 2 runs (12 atoms, 6 bands): 5 s (42 irreducible k-points) and 6 s (98 irreducible k-points) on 4 vCPUs (Intel Xeon).", "Together these used 8.9 vCPU-minutes."]}}